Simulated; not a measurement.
{"fragment": "COOH", "formula": "CHO2", "face": "Co(0001)", "about": "Part of a network of reactions for the thermal atomic layer deposition of Co on itself. The slab was cut from the crystal at rev-vdW-DF2's lattice (a = 2.478, c = 4.003 Å), and is 6.0 Å thick, with its lowest 50% of atoms held. It's a magnet in rev-vdW-DF2, with up to 1.7 μB on an atom, and the learned potentials that proposed its structures take no spin. In rev-vdW-DF2's tests of this slab with Cl, CO and an adatom, a finer k-mesh than the energies' moved an energy of adsorption by up to 0.02 eV (1.2%), a wider cell (where the site was the same) by 0.01 eV (0.7%), and more held layers by 0.02 eV (0.9%), where the percentages are of those energies' mean size. r²SCAN+rVV10 makes the clean slab a stronger magnet than rev-vdW-DF2 does (1.80 μB an atom against 1.67), and can stand apart on it: counted from CH₄ and H₂, it puts a C atom 0.67 eV higher, against at most 0.13 on the pure metals without spin.", "method": "Plane-wave PAW DFT. rev-vdW-DF2 made the structures and vibrations, from starts that learned potentials proposed, and r²SCAN+rVV10, optB88-vdW and RPBE are single points on those structures. optB88-vdW is close kin to rev-vdW-DF2, so their agreement shows little, and RPBE has no dispersion, so it binds large fragments too weakly. A star marks what is adsorbed. Each fragment is alone in its cell on a clean face, where a film that grows is crowded and rough. Energies are electronic, with no zero-point energy unless they say so. The slab is Co64, with its lowest 32 atoms held, in a cell of 0.85 nm² by 22.5 Å, with a dipole correction. Its k-mesh is 2×2 shifted for structures and 3×3 shifted for energies, which are extrapolated from a Gaussian smearing of 0.2 eV. Each energy had a search for lower electronic states. rev-vdW-DF2's also tested for a magnet, and the other methods have spin only where it found one. Free molecules and solids were relaxed in rev-vdW-DF2 too, in cells and meshes of their own, and each method has one cutoff for them and the slab. Atoms count as bonded within 1.22 times the sum of their covalent radii plus 0.1 Å, and hollows of different stacking aren't told apart. Wavenumbers are with the slab held still, so by the reduced mass the stretch of a bond to one of its atoms is too low, by up to about half where that atom is much the lighter.", "search": "The learned potential PET-MAD relaxed 112 starts, which were made by docking it at random sites. It then tried 64 changes to the lowest. Another learned potential relaxed 144 more starts. DFT relaxed 5 of the proposed structures.", "known_errors": ["Against 9 binding energies of H, O and small molecules on Ru, Rh and Ir, derived from measurements, the mean absolute error was 0.33 eV (29% of the mean size) in rev-vdW-DF2, 0.49 (43%) in r²SCAN+rVV10, 0.33 (29%) in optB88-vdW and 0.29 (25%) in RPBE. In rev-vdW-DF2, all of them were too strong. RPBE's error is mostly that of NH₃ and two alkanes, which it binds too weakly or not at all. In rev-vdW-DF2, 7 differences between them of over 0.2 eV (0.61 on average) were 25% off, and 100% had the right sign. So rev-vdW-DF2 missed our pass mark (0.2 eV and 25%, with differences under 50% off and 85% right in sign). Trends between faces are barely tested. No measured case had a halogen, a precursor or a large ligand, or was on Mo or a compound.", "A random 75 early fragments were searched again, about three times as hard and from another seed. In rev-vdW-DF2 that found a state over 0.1 eV lower (3% of a mean formation energy) in 6 of them, by at most 0.8 eV. The larger ones among them had had about 50 to 65 starts on PET-MAD, where later ones have 112."], "first_starts_that_became_something_else_on_PET-MAD": {"CO* + OH*": 6, "CO2* + H*": 1}, "formation_energy_eV": {"reaction": "2 H2O(g) + CH4(g) → COOH* + 3.5 H2(g)", "rev-vdW-DF2": 1.43, "r²SCAN+rVV10": 1.58, "optB88-vdW": 1.37, "RPBE": 2.38, "range": "1.01 eV, 60% of their mean size (0.21 eV without RPBE)", "signs": "agree"}, "in_rev-vdW-DF2": {"bonded": "O to 2 Co; C to 1 Co", "bonds_to_the_slab_Å": {"O1–Co(s)": [2.12, 2.12], "C2–Co(s)": [1.85]}, "own_bonds_Å": {"O1–C2": 1.29, "C2–O3": 1.33, "O3–H4": 0.98}, "bader_charge_e": -0.49, "bader_charges_e": {"O1": -1.11, "C2": 1.11, "O3": -1.07, "H4": 0.57}, "work_function_eV": {"clean": 5.21, "with_it": 5.14}, "d_band_centre_of_the_bonded_atoms_when_clean_eV": -1.39, "moment_of_the_cell_μB": {"clean": 106.89, "with_it": 105.98}, "largest_move_of_a_slab_atom_Å": 0.09, "wavenumbers_cm-1": "34 124 125 232 311 453 606 679 1093 1222 1347 3560", "poses_and_their_eV_above_it_on_the_structures_mesh": [["O to 2 Co; C to 1 Co", 0.0], ["O to 1 Co; C to 1 Co", 0.01], ["O to 1 Co; C to 1 Co", 0.06], ["O to 2 Co; C to 1 Co", 0.06]], "structure_Å": "O1 0.00 0.00 1.77; C2 1.12 -0.64 1.71; O3 1.64 -0.94 2.90; H4 2.48 -1.42 2.74; Co(s) -0.77 -1.00 0.07; Co(s) 0.48 1.17 0.07; Co(s) 1.80 -1.04 0.04"}, "run_times": ["a search for a fragment's poses with the learned potential PET-MAD (68 atoms): 439 s on 16 vCPUs (AMD EPYC).", "relaxations with a learned potential, and not DFT (68 atoms): 10 s on one shared H100.", "rev-vdW-DF2 relaxation of a slab, 6 runs (64 to 68 atoms): 82 to 436 s each on 16 vCPUs (AMD EPYC, Intel Xeon).", "rev-vdW-DF2 single point on a slab, with a search for lower electronic states, 4 runs (64 to 68 atoms): 138 to 488 s each on 16 vCPUs (Intel Xeon).", "r²SCAN+rVV10 single point on a slab, with a search for lower electronic states, 2 runs (64 to 68 atoms): 241 to 281 s each on 16 vCPUs (AMD EPYC).", "optB88-vdW single point on a slab, with a search for lower electronic states, 2 runs (64 to 68 atoms): 131 to 277 s each on 16 vCPUs (AMD EPYC, Intel Xeon).", "RPBE single point on a slab, with a search for lower electronic states, 2 runs (64 to 68 atoms): 124 to 259 s each on 16 vCPUs (AMD EPYC, Intel Xeon).", "rev-vdW-DF2 force constants of an adsorbate by finite differences in the DFT code (68 atoms): 506 s on 16 vCPUs (AMD EPYC)."]}